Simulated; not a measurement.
{"formula": "PdSb2S4", "space_group": "P2_1/c", "property": "Mössbauer parameters", "of": {"nucleus": "121Sb"}, "method": {"name": "r²SCAN+rVV10", "program": "dft", "known_error": "In our tests its isomer shifts missed 16 measured ones by 0.5 mm/s on average, and its quadrupole couplings missed 83 measured ones of various elements, three of them Sb's, by 10% in the median."}, "notes": ["The parameters are for atoms at rest. Velocities are for the γ ray of 37.13 keV. The coupling is eQVzz, for the ground level's tabulated quadrupole moment Q of −543 mb (Stone, IAEA, INDC(NDS)-0833, 2021).", "The isomer shift is against InSb, from the density at the nucleus by a straight line that is fitted to the measured shifts of 16 sites. In our tests that line put InSb itself at +0.47 mm/s, and not at zero. How well it ranks similar crystals hasn't been tested.", "Spin–orbit coupling is left out, which can move the gradients at and beside Sb. In our tests it moved some heavy elements' by next to nothing, and Bi's in Bi₂Se₃ by over half.", "The remaining notes are on the crystal's structure and ground state.", "Without spin–orbit coupling, a narrow gap in r²SCAN+rVV10 of a compound of Sb, Te, Hg or Tl can be too wide as well as too narrow."], "structure": {"cell": {"a": 4.37, "b": 11.988, "c": 6.247, "beta": 97.14}, "sites": [["Pd", "2a", 0, 0, 0], ["Sb", "4e", 0.1462, 0.1499, 0.518], ["S", "4e", 0.1664, 0.6662, 0.6746], ["S", "4e", 0.2692, 0.5474, 0.2133]], "relaxed_in": "r²SCAN+rVV10", "starting_structure": "a guess, made by putting other elements into another crystal's structure, and relaxing or resizing it with learned potentials"}, "values": {"sites": {"Sb": {"isomer_shift_mm_per_s": -5.37, "quadrupole_coupling_mm_per_s": 9.89, "Vzz_1e21_V_per_m2": -22.6, "asymmetry": 0.44, "Vzz_axis": "at 46° to its shortest bond (to S)"}}}, "ground_state": {"method": "r²SCAN+rVV10", "program": "dft", "energy_above_hull_meV_per_atom": 0, "magnetic_order": "none"}, "notes_on_the_results": {"notes": ["By Löwdin's projections, Sb's valence shell holds 1.85 s and 2.42 p electrons, of which the p orbital along the axis of Vzz holds 0.94 electrons, and the two across it 0.74 each on average. These counts move charge from anions to cations, so they compare only between sites with like neighbours, and to about 0.03 electron. In our tests such counts followed large changes of a gradient, but not always those of about 10%. In a few test crystals an s electron was worth about −19 mm/s of shift, and a p electron +1.", "The remaining notes are on the crystal's structure and ground state.", "The crystal's relaxation began in space group P-1 with 14 atoms in the primitive cell, and ended within 0.03 Å of the higher symmetry of space group P2_1/c."]}, "run_times": {"this_property": ["r²SCAN+rVV10 single point with electric field gradients (14 atoms, 120 k-points): 12 s on 16 vCPUs (AMD EPYC).", "r²SCAN+rVV10 single point (14 atoms, 120 k-points): 16 s on 16 vCPUs (AMD EPYC).", "Together these used 7.5 vCPU-minutes."]}}